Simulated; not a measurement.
{"formula": "Mg3MnN4", "space_group": "Pmn2_1", "property": "lattice thermal conductivity", "of": {"temperature_K": 300}, "method": {"name": "the phonons' Boltzmann equation with three-phonon, four-phonon and isotope scattering but none by electrons or spins, and wave-like tunnelling between branches, on forces from r²SCAN", "program": "The DFT code, phono3py 4.13 and FourPhonon 1.3, with our own scripts for the force constants", "known_error": "In our test on six metals, against the lattice's part in published calculations that have the electrons' scattering, three came within 15% and three were about 2 to 4 times too high, and four carbides and nitrides that we checked for their high values were 4 to 9 times too high."}, "notes": ["The conductivity is a mean over directions, for the perfect lattice as it is at 0 K, whether or not that survives to this temperature.", "The force constants were fitted to the forces in 82 randomly displaced supercells, without the long-range forces of Born charges, which need a gap.", "The forces are those of the ferromagnetic state that was calculated, at 0 K. Heat that the spins carry is left out, and so is their scattering of phonons. That scattering would lower the lattice's part, above all where the spins are disordered.", "In r²SCAN the crystal has no gap, or one of under 0.1 eV. Heat that electrons carry, which is most of a good metal's, is left out, and so is their scattering of phonons. In our test, InAs, InSb and black phosphorus, whose calculated gaps are under 0.1 eV, came within 13% of their measured conductivities. Cu, TiC and θ-TaN came within 15% of the lattice's part in published calculations that have that scattering, but W was 4 times as high. Al was about 2 to 3.5 times as high as published even without it. TiN, HfN, TaC and NbC, which were checked for their high values, were 4 to 9 times as high as published lattice parts.", "The strongest bonds set the cubic forces' share, which says little of a loosely held atom.", "The carriers' medians are weighted by the heat that each mode carries, and that of the free path needn't be the product of the other two. These medians follow whichever modes still carry the heat, so more scattering can raise them.", "Branches are counted from the lowest at each wavevector.", "The phonons' mesh has 441 wavevectors, and a listed mode's share of the heat is that of all its equivalent wavevectors together. The modes nearest Γ also stand for the longer waves that the mesh misses, so their shares, and those of the lowest frequencies, depend on the mesh.", "Tunnelling between branches is in the conductivity, and is left out of the shares of the heat and of the medians.", "The crystal is taken as perfectly ordered, and any mixing of its elements on one kind of site, as in a solid solution, would usually lower the conductivity, and greatly if their masses differ widely.", "An element's sites are numbered in the order in which the structure lists them.", "The heat capacity and the diffusivity too are the vibrations' alone.", "The supercells' electrons are smeared by 0.2 eV, which weakens any anomaly that comes from the Fermi surface.", "Wavevectors q are in the reciprocal axes of the conventional cell.", "The remaining notes are on the crystal's structure and ground state.", "r²SCAN can give a metal moments that are too large, or that the real one lacks, and can choose the wrong order."], "caution": "Some of these results are doubtful; see the notes after them.", "structure": {"cell": {"a": 6.526, "b": 5.679, "c": 5.161}, "sites": [["Mg", "2a", 0, 0.1509, 0], ["Mg", "4b", 0.2468, 0.3283, 0.4987], ["Mn", "2a", 0, 0.825, 0.4902], ["N", "2a", 0, 0.1156, 0.593], ["N", "2a", 0, 0.8205, 0.1586], ["N", "4b", 0.2215, 0.6819, 0.5949]], "relaxed_in": "r²SCAN", "starting_structure": "a calculated one from the Alexandria database"}, "values": {"conductivity_W_per_m_K": 23, "conductivity_by_axis_W_per_m_K": {"a": 25, "b": 19, "c": 24}, "isotopically_pure_conductivity_W_per_m_K": 23, "conductivity_in_100_nm_grains_W_per_m_K": 13, "conductivity_by_axis_within_one_100_nm_grain_W_per_m_K": {"a": 14, "b": 10, "c": 15}, "frequency_below_which_heat_is_carried_in_100_nm_grains_cm-1": {"50%": 132, "90%": 267}, "percent_of_heat_by_the_lowest_three_branches_in_100_nm_grains": 54, "lattice_thermal_diffusivity_mm2_per_s": 9.3, "isochoric_heat_capacity_MJ_per_m3_K": 2.47, "heat_carriers": {"median_free_path_nm": 80, "median_speed_km_per_s": 4.0, "median_lifetime_ps": 18, "percent_of_heat_capacity_that_carries_half_the_heat": 1.3}, "frequency_below_which_heat_is_carried_cm-1": {"50%": 96, "90%": 218}, "percent_of_heat_by_frequency_cm-1": {"0 to 50": 17, "50 to 100": 35, "100 to 150": 23, "150 to 200": 12, "200 to 250": 6, "250 to 300": 4, "over 300": 3}, "percent_of_heat_by_branch": {"1": 21, "2": 27, "3": 24, "4": 5, "5": 4, "6": 3, "7 to 48": 17}, "modes_that_carry_the_most_heat": [{"branch": 3, "at": "q = (1/7, 1/7, 1/9)", "equivalent_wavevectors": 8, "frequency_cm-1": 106, "speed_km_per_s": 7.6, "lifetime_ps": 19, "percent_of_heat": 2.7}, {"branch": 3, "at": "q = (1/7, 0, 1/9)", "equivalent_wavevectors": 4, "frequency_cm-1": 83, "speed_km_per_s": 7.9, "lifetime_ps": 30, "percent_of_heat": 2.5}, {"branch": 3, "at": "q = (0, 1/7, 1/9)", "equivalent_wavevectors": 4, "frequency_cm-1": 88, "speed_km_per_s": 7.8, "lifetime_ps": 26, "percent_of_heat": 2.3}, {"branch": 3, "at": "q = (1/7, 0, 0)", "equivalent_wavevectors": 2, "frequency_cm-1": 59, "speed_km_per_s": 7.9, "lifetime_ps": 48, "percent_of_heat": 2.3}, {"branch": 3, "at": "q = (0, 1/7, 0)", "equivalent_wavevectors": 2, "frequency_cm-1": 68, "speed_km_per_s": 7.9, "lifetime_ps": 38, "percent_of_heat": 2.1}, {"branch": 2, "at": "q = (1/7, 0, 0)", "equivalent_wavevectors": 2, "frequency_cm-1": 33, "speed_km_per_s": 4.6, "lifetime_ps": 130, "percent_of_heat": 2.1}, {"branch": 2, "at": "q = (0, 0, 1/9)", "equivalent_wavevectors": 2, "frequency_cm-1": 33, "speed_km_per_s": 4.6, "lifetime_ps": 120, "percent_of_heat": 1.9}, {"branch": 2, "at": "q = (1/7, 1/7, 1/9)", "equivalent_wavevectors": 8, "frequency_cm-1": 55, "speed_km_per_s": 4.2, "lifetime_ps": 43, "percent_of_heat": 1.9}], "heat_capacity_weighted_anharmonic_linewidth_percent_of_frequency": 1.0, "cubic_forces_at_classical_thermal_displacements_percent_of_harmonic": 16, "four_phonon_percent_of_heat_carrying_phonons_scattering": 4, "tunnelling_percent_of_conductivity": 2}, "ground_state": {"method": "r²SCAN", "program": "dft", "energy_above_hull_meV_per_atom": 137, "magnetic_order": "ferromagnetic"}, "notes_on_the_results": {"notes": ["Its phonons live so long that scattering by electrons, which is left out, may well dominate. So the conductivity may be several times too high, and fall too fast with temperature.", "The conductivity would be 4% higher without four-phonon scattering, and 2% lower in the relaxation-time approximation.", "Our own correction for the longest sound waves, which phono3py's mesh samples poorly, gives 13% of the conductivity.", "The grains' walls are taken to scatter every phonon. The conductivity in grains includes 0.43 W/(m K) of tunnelling, which was calculated again with the walls' scattering added to the modes' widths. The values by axis within one grain include tunnelling.", "By the fitted force constants, the lowest optical mode at Γ is 159 cm⁻¹, moving the atoms mostly along a, with 42% of its kinetic energy on Mg (32% on Mg1), 31% on N (26% on N3) and 28% on Mn; and the lowest mode of the waves that double the cell, at q = (0, 1/2, 0), is 82 cm⁻¹, moving the atoms mostly along a, with 40% of its kinetic energy on Mg (23% on Mg2 and 17% on Mg1), 30% on N (17% on N3) and 30% on Mn. A mode can be low because its atoms are heavy, so these shares needn't show which atom is held most loosely.", "A separate calculation of its harmonic spectrum, by frozen waves, found no imaginary mode at its own wavevectors.", "The remaining notes are on the crystal's structure and ground state.", "Without a U, r²SCAN may turn an insulating nitride with moments into a metal: in our tests HSE06 opened a gap of over 0.3 eV in 12 of 40 such metals."]}, "run_times": {"this_property": ["Drawing of randomly displaced supercells: 2 s on 4 vCPUs (AMD EPYC).", "r²SCAN single point, 90 runs (spin-polarised): from 33 s (64 atoms, 24 k-points) to 4.0 min (80 atoms, 48 k-points) on 16 vCPUs, summing to 2.8 h.", "phono3py and FourPhonon, phonon Boltzmann transport with three-phonon scattering and randomly sampled four-phonon processes, after a fit of force constants to given forces (16 atoms, 441 three-phonon q-points): 3.1 min on 16 vCPUs (AMD EPYC).", "Together these used 45 vCPU-hours."]}}